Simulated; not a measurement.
{"material": "amorphous Sb₄₂Ge₂₃Te₃₅", "nominal_atomic_percent": {"Ge": 23.0, "Sb": 42.0, "Te": 35.0}, "how_its_cells_were_made": "A learned potential (a NEP) cooled 6 melts of about 100 atoms (starting temperature 1200 K) at 0.7 to 2.1 K/ps, under 0.3 GPa, and another, PET-MAD, annealed them. VASP, in r²SCAN+rVV10 without spin, then relaxed each glass's atoms and volume at 0 K. The melts were cooled under a load, which was chosen to bring six trial glasses near their measured densities. So fast a quench leaves more disorder than a real glass has, and the composition may really crystallise or unmix.", "cell": "Number 3 of 6. One cell's values scatter about the glass's.", "atoms_in_the_cell": {"Ge": 23, "Sb": 42, "Te": 35}, "structure": {"method": "A learned potential's quench, last relaxed in r²SCAN+rVV10 by our DFT code.", "cubic_cell_side_angstrom": 14.81, "positions_angstrom": {"Ge": [[3.68, 9.98, 0.79], [0.73, 13.34, 1.11], [4.3, 13.55, 5.93], [13.32, 14.43, 0.37], [3.8, 5.74, 0.56], [12.39, 3.42, 9.57], [1.43, 13.16, 3.45], [2.68, 2.47, 3.18], [11.27, 1.72, 13.46], [3.83, 12.63, 3.64], [1.62, 11.3, 0.07], [1.36, 0.66, 4.2], [2.93, 14.49, 12.91], [10.24, 12.52, 13.34], [8.39, 7.71, 1.67], [2.59, 14.8, 0.5], [1.9, 4.2, 4.79], [6.16, 1.9, 11.6], [4.4, 8.1, 9.36], [9.92, 11.8, 0.86], [9.56, 0.05, 12.97], [6.95, 10.01, 12.94], [7.86, 6.36, 11.98]], "Sb": [[14.06, 3.91, 5.43], [8.5, 9.58, 5.74], [7.82, 12.55, 2.37], [0.73, 7.32, 13.82], [12.9, 12.15, 13.28], [10.58, 3.87, 12.02], [10.39, 8.57, 12.6], [7.31, 1.94, 7.59], [9.86, 2.28, 6.12], [4.87, 14.16, 1.68], [7.44, 12.63, 8.82], [4.26, 9.93, 3.5], [9.84, 13.69, 4.17], [10.37, 4.84, 1.08], [6.53, 3.32, 1.7], [6.54, 9.94, 7.88], [3.25, 4.13, 7.14], [12.53, 13.74, 10.92], [3.58, 7.93, 13.81], [10.57, 7.14, 4.16], [14.21, 6.91, 6.92], [6.95, 6.19, 6.14], [13.88, 0.06, 7.36], [1.18, 5.59, 9.69], [10.78, 1.94, 1.28], [13.57, 1.25, 4.3], [2.52, 6.66, 3.93], [5.15, 1.52, 3.54], [1.66, 9.92, 5.93], [6.93, 14.1, 6.34], [2.01, 1.41, 10.87], [0.12, 9.34, 8.34], [9.13, 10.94, 11.52], [2.08, 2.55, 0.57], [4.64, 3.43, 14.3], [12.95, 9.7, 11.75], [7.91, 5.71, 8.88], [5.75, 3.62, 5.79], [11.54, 8.02, 6.69], [7.2, 9.87, 3.18], [1.83, 8.29, 10.49], [4.79, 12.97, 10.06]], "Te": [[1.23, 5.63, 1.34], [5.36, 5.76, 2.71], [2.11, 4.13, 11.96], [11.98, 9.66, 4.39], [14.52, 9.55, 0.38], [5.59, 14.23, 12.63], [4.92, 10.14, 11.27], [10.87, 4.46, 7.6], [13.74, 1.19, 12.75], [5.74, 11.4, 0.0], [13.2, 6.01, 10.09], [8.16, 0.67, 0.29], [14.7, 12.04, 5.25], [12.53, 5.55, 2.86], [0.01, 7.99, 4.29], [11.16, 0.18, 7.97], [3.72, 11.52, 7.5], [10.52, 9.19, 0.63], [2.51, 0.61, 6.57], [14.7, 2.77, 8.08], [3.7, 6.95, 6.68], [8.71, 4.56, 4.46], [8.67, 8.39, 9.27], [12.18, 5.42, 13.8], [1.79, 12.14, 12.37], [8.54, 0.83, 10.66], [9.96, 11.97, 6.36], [11.88, 12.64, 2.43], [11.66, 11.07, 9.64], [5.44, 5.79, 10.51], [8.14, 4.1, 13.44], [0.17, 13.43, 9.58], [6.79, 7.63, 14.17], [4.49, 1.31, 9.44], [13.81, 2.15, 1.65]]}}, "density": {"method": "The volume that VASP's r²SCAN+rVV10 gave after the learned potential's quench.", "known_error": "It was about 4% under the measured density in 32 chalcogenide glasses and films.", "g_per_cm3": 5.75}, "thermal_conductivity": {"method": "Calculated by the harmonic theory of Allen and Feldman, in r²SCAN+rVV10 without spin, by our plane-wave PAW DFT code. That relaxed the cell's atoms again at its volume, to 0.003 eV/Å, and found its force constants by perturbation theory, at 300 eV and Γ. They were interpolated to 4×4×4 wavevectors. The long-ranged forces of the Born charges are left out in this cell, where the filled and empty levels at that k-point, which may be a defect's, lie within 0.5 eV, and the levels there are smeared by 0.05 eV. A mode's diffusivity sums its couplings to the others by the heat flux, and we gave that sum's delta function a Gaussian's standard deviation of 0.31 meV, which is four spacings of the lower half of the modes. The modes have Bose–Einstein statistics, and the structure is frozen at every temperature. Anharmonicity, the long free paths of sound waves, any electrons' heat and a film's interfaces are left out.", "known_error": "It usually reads low, and it failed its check on changes. For about 35 chalcogenide glasses and films at room temperature, it gave a median of about 0.75 of the measured value, and 0.6 to 1.15 for eight in ten. Most bulk selenides read about 0.7, as did Ge₂Sb₂Te₅, the best-measured film, while one laboratory's films and two Te-rich glasses mostly read high. It followed the changes among bulk Ge–Ga–Se glasses, but among like tellurides it did worse than assuming none. Other temperatures are unchecked, and many such glasses soften or crystallise below 600 K.", "at_300_k_w_per_m_k": 0.153, "along_x_y_and_z_at_300_k_w_per_m_k": [0.14, 0.159, 0.158], "by_temperature_w_per_m_k": {"100 K": 0.143, "150 K": 0.149, "200 K": 0.151, "250 K": 0.152, "300 K": 0.153, "400 K": 0.153, "500 K": 0.153, "600 K": 0.154}}, "notes_on_the_results": {"remarks": ["1 of the 6 melts showed Bragg peaks at first, and ended amorphous only when cooled again, faster."]}, "run_times": ["r²SCAN+rVV10 relaxation, perturbation theory and Allen–Feldman sums in our DFT code (100 atoms): 2,875 s on 16 vCPUs (AMD EPYC)."]}